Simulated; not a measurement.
{"formula": "InPaGe2O8", "space_group": "I-4m2", "property": "band gap", "method": {"name": "HSE06, without phonons or spin–orbit coupling, but for the values that name the coupling", "program": "dft", "known_error": "In our three tests on gaps that end in an empty f level, HSE06 without spin–orbit coupling lay 0 to 1.1 eV above the measured optical gap."}, "notes": ["The change that spin–orbit coupling makes to the gap is from HSE06 made self-consistent with it.", "Coordinates of k are in the reciprocal axes of the conventional cell.", "The remaining notes are on the crystal's structure and ground state.", "Few compounds of Pa have been made, so a missing competing phase is likelier than usual."], "structure": {"cell": {"a": 6.887, "c": 6.442}, "sites": [["In", "2a", 0, 0, 0], ["Pa", "2c", 0, 0.5, 0.25], ["Ge", "2b", 0, 0, 0.5], ["Ge", "2d", 0, 0.5, 0.75], ["O", "8i", 0.1872, 0, 0.6821], ["O", "8i", 0.3133, 0, 0.0635]], "relaxed_in": "r²SCAN", "starting_structure": "a calculated one from the Alexandria database"}, "values": {"band_gap_eV": 4.71, "gap_type": "indirect", "valence_top_at": "zone-boundary point k = (0.5, 0, 0.5)", "conduction_bottom_at": "Γ", "least_direct_gap_eV": 4.82, "least_direct_gap_at": "Γ", "band_gap_with_spin_orbit_eV": 4.59, "least_direct_gap_with_spin_orbit_eV": 4.73}, "ground_state": {"method": "r²SCAN", "program": "dft", "energy_above_hull_meV_per_atom": 47, "band_gap_eV": 3.49, "band_gap_with_spin_orbit_eV": 3.31, "magnetic_order": "none"}, "run_times": {"this_property": ["HSE06 single point with band energies, 2 runs (12 atoms, bands at 3 k-points): 30 s (3×3×3 k-mesh) and 36 s (32 k-points) on 16 vCPUs (Intel Xeon).", "HSE06+SOC single point with band energies (12 atoms, 3×3×3 k-mesh, bands at 3 k-points): 2.8 min on 16 vCPUs (Intel Xeon).", "Together these used 62 vCPU-minutes."]}}